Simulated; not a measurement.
{"formula": "Li4PbO4", "space_group": "Cmcm", "property": "orbital make-up of the electronic states", "method": {"name": "r²SCAN, with Löwdin's projections of the states", "program": "our DFT code", "known_error": "In our tests on 61 crystals, our DFT code and VASP agreed within 0.05 eV on a centre and 1 point on a share nine times in ten, but another choice of orbitals often changes a share by 10 to 60% of itself, and typically moves a centre by 0.1 eV, or by 0.3 for an early metal's d and 0.7 for a metal's p."}, "notes": ["Our DFT code projects the states on free atoms' orbitals, made orthogonal by Löwdin's method, and our own script averages over energy, so counts and shares are approximate.", "A shell's centre is the mean energy of the middle 80% of its filled states, over all its element's atoms, and its marks are the means around their 10% and 90% points. Its count includes its share of the bonds, so a formally empty shell has one too.", "What a shell has below the lowest energy that is counted, as in the 2s bands of N, O and F, is left out, so its count can be short.", "Energies are from the valence-band top, and states are counted down to −12 eV, or −17 for Pb 6s. A shell may have gaps between its marks, so its centre is a mean and needn't be a level. Weight in a distant band can pull a mark far out, and the centre too.", "The shares of the highest filled and the lowest empty state are means over any states that are degenerate with them. Those within 0.3 eV can differ, since a flatter band nearby can outweigh that state.", "The rest of the states lies in shells that aren't named, such as most elements' outer s, or in no orbital, as between the atoms. Most metals' empty p shells aren't projected on, so their neighbours' counts and shares take in part of that weight.", "These states are calculated without spin–orbit coupling, which would split Pb 6p.", "The remaining notes are on the crystal's structure and ground state.", "The gap in r²SCAN is typically 20 to 30% too narrow, by our tests."], "values": {"filled_shells": {"Pb 6s": {"electrons_per_atom": 0.9, "centre_eV": -6.27, "lower_mark_eV": -6.5, "upper_mark_eV": -6.0}, "Pb 6p": {"electrons_per_atom": 1.0, "centre_eV": -2.53, "lower_mark_eV": -3.2, "upper_mark_eV": -1.6}, "O 2p": {"electrons_per_atom": 5.2, "centre_eV": -1.26, "lower_mark_eV": -3.2, "upper_mark_eV": -0.3}}, "shares_within_0.3_eV_of_the_valence_band_top_percent": {"O 2p": 97, "the rest": 3}, "shares_within_0.3_eV_of_the_conduction_band_bottom_percent": {"O 2p": 46, "Pb 6s": 19, "the rest": 34}, "shares_of_the_highest_filled_state_percent": {"O 2p": 98, "the rest": 2}, "shares_of_the_lowest_empty_state_percent": {"O 2p": 43, "Pb 6s": 18, "the rest": 39}}, "structure": {"cell": {"a": 8.325, "b": 7.177, "c": 6.54}, "sites": [["Li", "8e", 0.1537, 0, 0], ["Li", "8g", 0.146, 0.2569, 0.25], ["Pb", "4c", 0, 0.6434, 0.25], ["O", "8f", 0, 0.2071, 0.0219], ["O", "8g", 0.2245, 0.5155, 0.25]], "relaxed_in": "r²SCAN", "starting_structure": "a measured one from the Crystallography Open Database"}, "ground_state": {"method": "r²SCAN", "program": "our DFT code", "energy_above_hull_meV_per_atom": 0, "magnetic_order": "none"}, "run_times": {"this_property": ["Our DFT code, r²SCAN single point with density of states (18 atoms, 100 k-points, 900-point k-mesh for the density of states): 13 s on 16 vCPUs (AMD EPYC)."]}}